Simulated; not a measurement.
{"material": "amorphous SiO₂/largely crystalline HfO₂ with an oxide layer of Pb", "family": "dipole layers between amorphous silica and largely crystalline hafnia", "design": {"dopant": "Pb", "codopant": null, "share": 50}, "added_cations_1e14_per_cm2": {"Pb": 7.26}, "method": "Learned potentials made this structure. NEP89 quenched the two films, and PET-MAD relaxed them, and then, with every mass set to 25 u, melted the middle of the stack at 5000 K, held it at 3200 K for 4.5 ps, cooled it to 1400 K in 9 ps and then to 100 K, and relaxed it. r²SCAN at 500 eV (PAW, Γ point, dipole correction) then relaxed it for up to 12 steps, towards 0.12 eV/Å. Atoms tagged 0 stayed where the potentials put them, and those tagged 2 moved as one body. The undoped stacks' and crystalline oxides' values were calculated beforehand in the DFT code, with the same PAW files. A threshold shift is the vacuum step of a blank, which is the same stack with a layer of HfO₂, less this stack's.", "check_against_measurements": "This method missed its check: for six elements, differences between mean shifts were 0.32 V off, where 0.25 was allowed and predicting no change gives 0.44. That supports a large change's direction, and not its size. The other quantities are unchecked. No measured shift was compared for Pb.", "limits": "There is no silicon channel, gate metal or fixed charge, and the layer was put at the interface by hand. The potentials have no explicit long-range electrostatics. PET-MAD's energies favour large dipoles more than r²SCAN's do, so it probably exaggerates differences between layers. The slab's free faces can set its gap. The melt's height is fixed by an assumed volume for each oxide, which the added thickness mostly repeats.", "note": "This is one small glass. Its step scatters from glass to glass by 0.6 to 1.2 V, depending on the layer, so only the mean of many is a prediction. A state's shares are as the DFT code divides it among the atoms, and another division would give other shares.", "zero_of_the_shifts": "The blank only adds HfO₂ to HfO₂, which should shift nothing, yet its vacuum step lies 0.26 ± 0.05 V from that of the stack with no layer, for an unknown cause. So the zero of these shifts is unsure by about that much, and those from the blank were mostly more negative than the measured ones.", "threshold_shift_of_all_cells_V": {"mean": -0.876, "standard_error": 0.071, "cells": 128, "mean_from_the_stack_with_no_layer": -0.611}, "r2SCAN": {"vacuum_step_hafnia_less_silica_eV": -0.401, "slab_gap_eV": 3.378, "highest_filled_state_shares": {"O": 0.68, "Si": 0.01, "Hf": 0.02, "Pb": 0.3}, "lowest_empty_state_shares": {"O": 0.4, "Si": 0.01, "Hf": 0.21, "Pb": 0.38}, "threshold_shift_V": -0.053, "largest_force_left_eV_per_angstrom": 0.109, "dopants": {"Pb": {"effective_coordination_number": 3.22, "oxygen_bond_angstrom": 2.327, "share_of_its_oxygens_on_Si": 0.41, "share_of_its_oxygens_on_Hf": 0.53}}, "Si_O_Si_bridges": 44, "oxygens_on_one_Si": 8, "O_O_bonds": 0}, "structure_from_the_learned_potentials": {"cell_angstrom": [10.5, 10.5, 30.0], "elements": "O O Si Si Si O O O Si O O Si O O Si O Si O Si Si O O O O O Si O Si O O O O Si O Si Si O O Si O O O O Si O O O O O O Si O O Si O O O O O O Si O Si O Si Si O O O Si Si O O O O O O O Hf O O Hf O Hf O Hf Hf O Hf O Hf Hf O O Hf O O O Hf O O O O O O Hf O O Hf O O Hf O O Hf O Hf O Hf O Hf Hf Hf O Hf O Hf O O O Hf O O O O O O O O O Hf O O Hf O O O Pb Pb Pb O O Pb Pb O Pb O Pb O Pb", "tags": "1110001110011001101110100001111000000010001001111010111100111110101110002211112111212211122112112221222112211121111121111221221112121211221111121111111111111111", "positions_angstrom": [[4.807, 9.257, 10.72], [10.036, 1.413, 9.412], [1.821, 7.473, 10.7], [5.177, 0.056, 6.99], [10.236, 8.836, 7.376], [8.065, 0.122, 8.689], [5.547, 4.996, 13.3], [2.766, 8.202, 9.533], [6.311, 1.08, 12.638], [1.141, 4.42, 7.77], [4.697, 5.555, 5.81], [10.408, 2.598, 10.422], [5.919, 10.324, 13.578], [2.021, 5.082, 5.405], [1.091, 3.98, 6.203], [3.202, 7.225, 11.644], [6.33, 5.024, 14.735], [6.965, 6.523, 6.953], [9.368, 10.446, 9.622], [5.554, 5.036, 9.796], [0.607, 8.1, 11.454], [5.476, 10.496, 8.553], [8.507, 6.55, 9.454], [4.266, 1.364, 6.591], [8.49, 2.088, 6.96], [3.159, 6.142, 5.935], [2.283, 10.496, 5.62], [5.032, 0.275, 10.067], [1.429, 6.061, 9.912], [1.517, 2.647, 10.359], [5.137, 6.654, 9.898], [9.384, 10.019, 6.58], [2.674, 8.983, 6.133], [4.204, 9.258, 6.711], [2.622, 1.268, 6.603], [8.585, 3.684, 6.617], [8.774, 4.814, 7.797], [2.877, 6.382, 7.522], [2.7, 2.313, 9.284], [6.706, 0.15, 6.384], [2.934, 7.616, 5.251], [1.292, 8.655, 6.965], [10.396, 5.868, 14.221], [8.154, 0.487, 7.111], [1.854, 2.555, 6.025], [6.089, 3.716, 15.636], [3.09, 3.892, 8.886], [6.21, 0.794, 11.026], [4.689, 4.239, 10.926], [9.471, 7.399, 7.183], [4.71, 3.826, 12.518], [7.084, 4.106, 6.026], [7.917, 5.101, 14.346], [9.257, 0.804, 12.49], [7.857, 1.456, 12.932], [8.54, 7.666, 13.601], [10.009, 3.853, 5.77], [5.543, 4.683, 8.173], [8.912, 5.668, 11.958], [9.637, 3.997, 10.177], [8.568, 5.225, 10.449], [7.05, 4.685, 10.329], [4.125, 7.833, 10.396], [2.164, 1.002, 8.163], [8.93, 6.071, 13.544], [2.068, 5.464, 8.586], [10.123, 2.09, 11.95], [3.859, 1.424, 10.055], [5.428, 2.406, 12.863], [8.352, 6.4, 7.816], [6.032, 5.204, 6.7], [10.206, 9.215, 8.957], [9.351, 3.451, 23.104], [1.845, 10.311, 22.485], [2.073, 1.91, 20.942], [10.058, 6.612, 18.946], [2.224, 7.404, 18.798], [4.854, 8.633, 17.44], [3.287, 8.712, 22.934], [2.905, 8.302, 21.021], [7.535, 4.649, 21.052], [9.112, 8.411, 18.314], [9.929, 8.795, 24.749], [5.762, 3.74, 21.671], [1.875, 1.716, 24.41], [3.056, 1.675, 22.747], [3.566, 2.028, 19.371], [4.988, 5.8, 21.873], [6.048, 6.823, 17.487], [4.104, 3.493, 22.9], [8.662, 1.532, 22.899], [0.744, 0.201, 20.647], [7.69, 0.728, 20.844], [6.786, 4.867, 23.644], [5.944, 0.213, 21.823], [5.462, 9.357, 20.186], [9.742, 7.145, 22.863], [7.188, 7.858, 24.675], [5.913, 6.731, 23.723], [7.608, 8.07, 16.982], [9.856, 10.286, 22.609], [1.48, 3.667, 22.61], [1.956, 8.763, 24.564], [6.727, 2.264, 22.583], [4.638, 5.192, 17.382], [0.602, 7.038, 24.324], [1.699, 6.927, 22.625], [1.156, 2.987, 15.104], [5.94, 7.385, 20.761], [2.249, 5.322, 20.635], [1.868, 5.142, 24.633], [5.876, 3.506, 17.632], [2.763, 0.067, 19.301], [10.43, 8.821, 16.915], [8.712, 1.524, 19.34], [4.655, 1.622, 21.088], [8.695, 5.355, 22.865], [7.477, 7.233, 19.457], [0.792, 3.594, 20.557], [4.438, 1.996, 17.57], [1.002, 7.063, 20.535], [2.999, 5.288, 22.924], [0.487, 3.5, 24.304], [2.176, 3.472, 18.93], [8.358, 8.654, 23.27], [9.871, 1.534, 24.592], [3.726, 8.834, 19.176], [10.14, 5.314, 21.136], [1.99, 0.04, 15.849], [7.355, 10.448, 23.268], [3.048, 5.392, 18.557], [9.892, 5.325, 24.645], [0.088, 0.861, 18.898], [5.372, 8.503, 22.487], [7.425, 7.098, 22.207], [0.028, 8.845, 20.212], [3.917, 6.878, 23.985], [4.283, 0.136, 23.172], [9.68, 3.562, 19.196], [7.34, 2.262, 18.121], [8.615, 5.27, 19.469], [8.256, 10.218, 18.427], [10.019, 1.875, 21.181], [0.663, 10.384, 24.198], [1.872, 5.52, 17.008], [3.266, 3.666, 13.167], [4.98, 3.665, 19.664], [6.266, 8.124, 13.341], [0.297, 8.472, 13.603], [10.47, 0.694, 16.183], [4.738, 6.812, 19.271], [5.97, 6.462, 15.44], [1.13, 4.03, 13.054], [6.558, 10.212, 16.899], [7.245, 5.116, 17.966], [0.057, 4.538, 16.335], [9.974, 0.072, 13.711], [3.204, 1.888, 15.266], [9.082, 10.276, 11.206], [1.978, 8.191, 16.383]]}, "structure_after_r2SCAN": {"cell_angstrom": [10.5, 10.5, 30.0], "elements": "O O Si Si Si O O O Si O O Si O O Si O Si O Si Si O O O O O Si O Si O O O O Si O Si Si O O Si O O O O Si O O O O O O Si O O Si O O O O O O Si O Si O Si Si O O O Si Si O O O O O O O Hf O O Hf O Hf O Hf Hf O Hf O Hf Hf O O Hf O O O Hf O O O O O O Hf O O Hf O O Hf O O Hf O Hf O Hf O Hf Hf Hf O Hf O Hf O O O Hf O O O O O O O O O Hf O O Hf O O O Pb Pb Pb O O Pb Pb O Pb O Pb O Pb", "tags": "1110001110011001101110100001111000000010001001111010111100111110101110002211112111212211122112112221222112211121111121111221221112121211221111121111111111111111", "positions_angstrom": [[4.854, 9.344, 10.737], [10.031, 1.46, 9.392], [1.908, 7.571, 10.609], [5.177, 0.056, 6.99], [10.236, 8.836, 7.376], [8.065, 0.122, 8.689], [5.613, 5.474, 13.094], [2.87, 8.285, 9.448], [6.276, 1.402, 12.618], [1.141, 4.42, 7.77], [4.697, 5.555, 5.81], [10.417, 2.661, 10.39], [5.814, 10.738, 13.642], [2.021, 5.082, 5.405], [1.091, 3.98, 6.203], [3.272, 7.287, 11.554], [6.215, 5.632, 14.609], [6.965, 6.523, 6.953], [9.385, 10.48, 9.615], [5.589, 5.141, 9.759], [0.702, 8.248, 11.324], [5.476, 10.496, 8.553], [8.494, 6.575, 9.444], [4.266, 1.364, 6.591], [8.49, 2.088, 6.96], [3.159, 6.142, 5.935], [2.283, 10.496, 5.62], [5.047, 0.351, 10.063], [1.461, 6.148, 9.876], [1.524, 2.671, 10.332], [5.26, 6.784, 9.802], [9.384, 10.019, 6.58], [2.674, 8.983, 6.133], [4.204, 9.258, 6.711], [2.622, 1.268, 6.603], [8.585, 3.684, 6.617], [8.774, 4.814, 7.797], [2.877, 6.382, 7.522], [2.697, 2.341, 9.261], [6.706, 0.15, 6.384], [2.934, 7.616, 5.251], [1.292, 8.655, 6.965], [10.373, 6.106, 14.126], [8.154, 0.487, 7.111], [1.854, 2.555, 6.025], [5.755, 4.412, 15.53], [3.084, 3.916, 8.868], [6.166, 0.963, 11.039], [4.636, 4.464, 10.873], [9.471, 7.399, 7.183], [4.75, 4.211, 12.487], [7.084, 4.106, 6.026], [7.834, 5.561, 14.406], [9.246, 0.959, 12.461], [7.854, 1.65, 12.86], [8.603, 7.914, 13.36], [10.009, 3.853, 5.77], [5.543, 4.683, 8.173], [8.872, 5.703, 11.954], [9.663, 4.07, 10.143], [8.563, 5.257, 10.445], [7.055, 4.696, 10.304], [4.213, 7.912, 10.335], [2.164, 1.002, 8.163], [8.906, 6.313, 13.465], [2.068, 5.464, 8.586], [10.137, 2.211, 11.921], [3.858, 1.472, 10.029], [5.527, 2.812, 12.803], [8.352, 6.4, 7.816], [6.032, 5.204, 6.7], [10.206, 9.215, 8.957], [8.934, 4.472, 22.89], [1.428, 11.333, 22.271], [1.632, 2.925, 20.769], [9.643, 7.568, 18.763], [1.86, 8.342, 18.595], [4.5, 9.541, 17.208], [2.87, 9.733, 22.72], [2.527, 9.296, 20.796], [7.074, 5.681, 20.824], [8.703, 9.334, 18.077], [9.512, 9.816, 24.534], [5.316, 4.764, 21.449], [1.458, 2.738, 24.196], [2.639, 2.696, 22.533], [3.064, 3.003, 19.192], [4.576, 6.831, 21.667], [5.688, 7.756, 17.274], [3.687, 4.515, 22.686], [8.245, 2.554, 22.685], [0.356, 1.168, 20.429], [7.308, 1.581, 20.622], [6.369, 5.889, 23.43], [5.532, 1.225, 21.599], [5.025, 10.362, 19.948], [9.324, 8.166, 22.649], [6.771, 8.88, 24.461], [5.496, 7.753, 23.509], [7.226, 9.021, 16.667], [9.439, 11.308, 22.395], [1.063, 4.688, 22.396], [1.539, 9.784, 24.35], [6.334, 3.278, 22.278], [4.272, 6.205, 17.121], [0.185, 8.059, 24.11], [1.282, 7.948, 22.411], [1.276, 3.475, 15.086], [5.525, 8.408, 20.543], [1.851, 6.316, 20.461], [1.451, 6.164, 24.419], [5.416, 4.474, 17.492], [2.331, 1.043, 19.215], [10.084, 9.559, 16.723], [8.3, 2.451, 19.145], [4.26, 2.677, 20.85], [8.278, 6.376, 22.651], [7.032, 8.229, 19.159], [0.328, 4.57, 20.374], [3.953, 2.979, 17.406], [0.594, 8.039, 20.319], [2.582, 6.309, 22.71], [0.07, 4.521, 24.09], [1.677, 4.434, 18.751], [7.941, 9.676, 23.056], [9.454, 2.556, 24.378], [3.312, 9.831, 18.921], [9.71, 6.303, 20.941], [1.85, 0.659, 16.197], [6.938, 11.47, 23.054], [2.757, 6.311, 18.471], [9.475, 6.347, 24.431], [-0.265, 1.87, 18.691], [4.955, 9.524, 22.272], [7.014, 8.13, 21.974], [-0.359, 9.821, 19.982], [3.5, 7.9, 23.771], [3.866, 1.157, 22.958], [9.226, 4.522, 19.01], [6.798, 3.271, 18.189], [8.198, 6.227, 19.252], [7.969, 11.209, 18.082], [9.579, 2.866, 20.962], [0.246, 11.406, 23.984], [1.542, 6.371, 16.921], [3.344, 4.12, 13.21], [4.342, 4.796, 19.438], [6.306, 8.536, 13.226], [0.272, 8.676, 13.432], [10.288, 1.325, 16.104], [4.345, 7.787, 19.066], [5.856, 7.139, 15.173], [1.189, 4.321, 13.013], [6.207, 11.095, 16.531], [6.839, 6.045, 17.763], [0.022, 4.961, 16.31], [9.954, 0.269, 13.701], [3.174, 2.236, 15.249], [9.084, 10.374, 11.208], [1.655, 8.789, 16.237]]}, "run_times": ["melt and quench of 2 cells with the learned potential PET-MAD, 64 runs (160 atoms): 1,930 to 5,071 s each on 4 vCPUs (AMD EPYC, Intel Xeon).", "r²SCAN relaxation, 128 runs (160 atoms): 90 to 915 s each on 16 vCPUs (AMD EPYC, Intel Xeon).", "HSE06 single point, 4 runs (160 atoms): 415 to 471 s each on 16 vCPUs (AMD EPYC)."]}